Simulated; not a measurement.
{"formula": "RbAsSe3", "space_group": "P2_1", "property": "spin–orbit splittings at the band edges", "method": {"name": "r²SCAN with spin–orbit coupling", "program": "dft", "known_error": "In our tests on 11 semiconductors with no atom heavier than tellurium, r²SCAN's split-off energies were typically 5% under the measured ones (in Carrier and Wei, arXiv:cond-mat/0403409), while its gaps are usually too narrow, and its spin splittings have had only one test against measurement (Sakano et al., arXiv:1205.3005)."}, "notes": ["The bands, and so the gap, were made self-consistent with spin–orbit coupling, with no atom moved.", "Coordinates of k are in the reciprocal axes of the conventional cell.", "The remaining notes are on the crystal's structure and ground state.", "The gap in r²SCAN+rVV10 is typically 20 to 30% too narrow, by our tests."], "structure": {"cell": {"a": 4.975, "b": 7.738, "c": 8.202, "beta": 99.94}, "sites": [["Rb", "2a", 0.0611, 0, 0.1832], ["As", "2a", 0.2822, 0.0413, 0.7601], ["Se", "2a", 0.0868, 0.3908, 0.4253], ["Se", "2a", 0.4158, 0.6075, 0.4455], ["Se", "2a", 0.4869, 0.818, 0.9166]], "relaxed_in": "r²SCAN+rVV10", "starting_structure": "a guess, made by putting other elements into another crystal's structure, and relaxing or resizing it with learned potentials"}, "values": {"r²SCAN_gap_without_the_coupling_eV": 1.47, "r²SCAN_gap_with_the_coupling_eV": 1.38, "valence_top_at": "near k = (0.27, 0, −0.54)", "conduction_bottom_at": "near k = (0.31, 0, −0.49)", "valence_spin_splitting_meV": 99, "conduction_spin_splitting_meV": 53}, "ground_state": {"method": "r²SCAN+rVV10", "program": "dft", "energy_above_hull_meV_per_atom": 0, "magnetic_order": "none"}, "notes_on_the_results": {"notes": ["Without the coupling, neither edge is a threefold level that lies clear of the other bands, so no split-off energy is given.", "Spins at the valence edge: the band's two branches lie 99 meV apart, with their spins roughly along [3 0 −1]. The edge is a valley away from the k-points at which time reversal makes them meet, so it has no linear coefficient. Of such points the band comes nearest to the edge at the zone-boundary point k = (0.5, 0, 0), 98 meV lower, near which its branches part by 2αk, with α of 0.28 eV Å roughly along [0 0 1] and 0.06 across it.", "Spins at the conduction edge: the band's two branches lie 53 meV apart, with their spins roughly along [1 0 −1]. The edge is a valley away from the k-points at which time reversal makes them meet, so it has no linear coefficient. Of such points the band comes nearest to the edge at the zone-boundary point k = (0.5, 0, 0), 170 meV higher, near which its branches part by 2αk, with α of 0.52 eV Å roughly along [1 0 0], 0.16 along [0 1 0], and next to nothing at right angles to both."]}, "run_times": {"this_property": ["r²SCAN single point, 2 runs (10 atoms): 21 s (36 k-points) and 41 s (144 k-points) on 4 vCPUs (Intel Xeon).", "r²SCAN single point with band energies (10 atoms, 36 k-points, bands at 92 k-points): 11 s on 16 vCPUs (AMD EPYC).", "r²SCAN single point with band energies (10 atoms, 36 k-points, bands at 19 k-points): 23 s on 4 vCPUs (Intel Xeon).", "r²SCAN+SOC single point with band energies (10 atoms, 36 k-points, with a search for the band edges over many further k-points): 79 s on 16 vCPUs (Intel Xeon).", "Together these used 30 vCPU-minutes."]}}